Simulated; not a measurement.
{"reaction": "Y(OMe)3 + NH3 → Y(NH2)(OMe)2 + MeOH", "what": "Exchange of OMe in trimethoxoyttrium with NH3, in the gas", "ligands": {"OMe": "methoxo", "NH2": "amido"}, "about": "Each species is calculated as one uncharged molecule in vacuum, in its lowest form found, whatever its form in a real solid, liquid or vapour. Molecules are chosen to fill series, and some have never been made.", "series": ["Exchange of OMe in M(OMe)3 with NH3, in the gas", "Exchange of X in YX3 with NH3, in the gas"], "method": {"program": "The DFT code, in Gaussian basis sets, with all electrons and scalar relativity (X2C).", "structures": "Shapes, conformers and spins were searched with the learned potential OrbMol-v2. The lowest few of each spin were then relaxed in PBE0-D3(BJ), which also gave the harmonic vibrations. That used x2c-TZVPPall on C and H, and the energies' basis on other atoms.", "energies": "Single points on those structures, each with a search for lower electronic states, in x2c-TZVPPall (quadruple zeta from K on) with added diffuse functions, and with no counterpoise correction. Open shells are unrestricted, and so is a singlet where that lowers it. Each species has the spin that is lowest in ωB97M-V, which is the main method. ωB97M(2) is a double hybrid.", "CCSD(T)": "On restricted Hartree–Fock orbitals, in x2c-TZVPPall, plus MP2's change on going to x2c-QZVPPall with added diffuse functions. Hf to Hg instead have cc-pwCVTZ-PP and cc-pwCVQZ-PP, with core potentials. The valence is correlated, with any shells just under it, and the rest is frozen. It isn't extrapolated to a complete basis.", "thermal_terms": "An ideal gas at 1 bar, of rigid rotors with PBE0-D3(BJ)'s unscaled harmonic vibrations. The entropy of modes under about 100 cm⁻¹ is damped by Grimme's formula. Only one conformer counts, so entropies and free energies of floppy molecules are rough. All the methods share these terms, and the spin–orbit shift.", "charges_and_bond_orders": "Intrinsic charges and spin populations come from the DFT code's own form of intrinsic atomic orbitals, and bond orders are Wiberg–Mayer indices in similar orbitals.", "spin_orbit_coupling": "Its shift is that of self-consistent two-component PBE0, in a triple-zeta basis with spin–orbit core potentials on heavy atoms. A light degenerate radical has its first-order lowering instead, and a free F, Cl or Br atom has its hydride's shift plus that lowering (an atom's from the DFT code's built-in PBE atom)."}, "check_against_measurements": "This reaction counts as unchecked, as the check had too few cases like it. On 30 measured exchange enthalpies (nearly all the mean, per ligand, of replacing all of a centre's halides, methyls or hydrides with HF or water), ωB97M-V is off by a mean of 5 kJ/mol (11%), and passes the marks that were set beforehand.", "check_of_the_search": "Of 139 random reactions that were searched again, with 2.5 times the effort and other random starts, 0 of 263 species and 2 of 32 saddles came out over 4 kJ/mol lower. The largest fall in a barrier was 41 kJ/mol (13%). The reaction enthalpies moved by a mean of 0.1 kJ/mol (0.04%). That leaves out 1 whose repeat hadn't ended.", "products_less_reactants": {"enthalpy_at_298_K_kJ_per_mol": {"ωB97M-V": 78.3, "PBE0-D3(BJ)": 77.5, "r²SCAN-D4": 80.6, "ωB97M(2)": 80.2, "CCSD(T)": 78.7}, "agreement": "The 5 values agree on its sign. They span 3 kJ/mol, or 4% of ωB97M-V's.", "its_parts_kJ_per_mol": {"ωB97M-V electronic energy": 80.2, "spin–orbit shift": 0.0, "PBE0-D3(BJ) zero-point energy": 0.8, "heating to 298 K": -2.7}, "PBE0-D3(BJ)_entropy_at_298_K_J_per_mol_K": 11, "ωB97M-V_Gibbs_energy_at_1_bar_kJ_per_mol": {"298 K": 75, "500 K": 71, "700 K": 66}, "D3(BJ)_dispersion's_part_of_PBE0's_value_kJ_per_mol": 0.4}, "barrier": {"path": "One step, in the reactant's spin, in which one molecule of the co-reactant binds to the centre, and passes a hydrogen to the leaving ligand's donor atom. No other mechanism was searched, and one may be faster. Any complex of the two reactants isn't calculated here. Where a Lewis acid meets a base such as NH3 or H2O, the barrier from their complex can be higher by 100 kJ/mol or more.", "search": "It's the lowest found in 32 tries with the learned potential OrbMol-v2, refined in ωB97M-V. Only the potential's own saddle, which lies close by, was followed downhill to both sides.", "check_against_measurements": "This kind of step is unchecked, as the check had no such case. A check on 9 measured activation energies (of β-hydride elimination from alkyls of B, Al and Ga, and of the decay of SiH4, Si2H6 and GeH4) missed its marks, as only 5 gave a saddle in PBE0. With ωB97M-V added for such saddles, 9 of the same cases give one, and ωB97M-V is off by a mean of 10 kJ/mol (6.3%), and most on Si2H6, whose saddle lies under its products. Its changes between like molecules are 83% off, and too few are clear for a verdict.", "notes": ["PBE0-D3(BJ) gave no saddle here that could be followed down to both sides, so for this barrier the structures and vibrations of the saddle and the reactants are ωB97M-V's.", "The saddle lies below the separate reactants, which first bind to each other.", "In enthalpy the saddle lies below the separate products, so parting those takes more than this barrier."], "from_the_separate_reactants_to_the_saddle_without_tunnelling": {"enthalpy_at_298_K_kJ_per_mol": {"ωB97M-V": -26.3, "PBE0-D3(BJ)": -31.9, "r²SCAN-D4": -32.5, "ωB97M(2)": -25.8, "CCSD(T)": -30.1}, "agreement": "The 5 values agree on its sign. They span 7 kJ/mol, or 25% of ωB97M-V's.", "its_parts_kJ_per_mol": {"ωB97M-V electronic energy": -19.3, "spin–orbit shift": 0.0, "ωB97M-V zero-point energy": -2.4, "heating to 298 K": -4.6}, "ωB97M-V_entropy_at_298_K_J_per_mol_K": -148, "ωB97M-V_Gibbs_energy_at_1_bar_kJ_per_mol": {"298 K": 18, "500 K": 49, "700 K": 80}, "D3(BJ)_dispersion's_part_of_PBE0's_value_kJ_per_mol": -7.8}, "saddle_in_ωB97M-V_with_PBE0's_charges_and_orders": {"imaginary_wavenumber_cm⁻¹": 464, "breaking": [{"bond": "N–H", "length_Å": 1.486, "order": 0.32}, {"bond": "Y–O", "length_Å": 2.285, "order": 0.38}], "forming": [{"bond": "O–H", "length_Å": 1.101, "order": 0.5}, {"bond": "Y–N", "length_Å": 2.323, "order": 0.54}], "moving_hydrogen's_intrinsic_charge_e": 0.35, "centre's_intrinsic_charge_e": 1.41, "atoms_Å": "Y 0.000 0.000 0.000; C -3.412 0.172 -0.167; O -2.027 0.104 -0.035; H -3.873 -0.806 0.002; H -3.702 0.507 -1.168; H -3.845 0.871 0.556; C 1.575 -0.338 -3.015; O 1.001 -0.200 -1.754; H 0.829 -0.233 -3.809; H 2.047 -1.319 -3.130; H 2.347 0.421 -3.183; C 1.701 2.403 2.174; O 1.031 1.333 1.544; H 1.357 2.523 3.203; H 1.495 3.323 1.631; H 2.780 2.238 2.179; N 0.928 -1.131 1.804; H 1.179 0.325 1.962; H 0.383 -1.540 2.554; H 1.768 -1.692 1.736"}}, "rates": {"method": "Transition-state theory for this one path, with no tunnelling or recrossing, for a free precursor molecule in 100 Pa of the co-reactant. It's capped where the step or its reverse would outrun the collisions of hard spheres 5 Å across. Where the two bind by over about 90 kJ/mol, most of the precursor can be held as their complex, and reacts more slowly than this. It's the forward rate alone, in the high-pressure limit, so a small molecule at a reactor's pressure can be far slower, and a surface far faster. The rates aren't checked against measurements, and an error of 10 kJ/mol changes one 8-fold at 300 °C. The methods share their entropies, whose error can be tenfold too, and isn't in the spread.", "200 °C": {"log10_of_the_rate_per_s": {"ωB97M-V": -1.0, "PBE0-D3(BJ)": -0.9, "r²SCAN-D4": -1.3, "ωB97M(2)": -1.2, "CCSD(T)": -1.1}, "spread_across_methods_in_powers_of_ten": 0.3, "in_ωB97M-V": {"set_by": "the products' parting", "ΔH_kJ_per_mol": 79, "log10_of_the_prefactor_of_exp(−ΔH/RT)_per_s": 7.7}}, "300 °C": {"log10_of_the_rate_per_s": {"ωB97M-V": 0.5, "PBE0-D3(BJ)": 0.6, "r²SCAN-D4": 0.3, "ωB97M(2)": 0.3, "CCSD(T)": 0.5}, "spread_across_methods_in_powers_of_ten": 0.3, "in_ωB97M-V": {"set_by": "the products' parting", "ΔH_kJ_per_mol": 79, "log10_of_the_prefactor_of_exp(−ΔH/RT)_per_s": 7.7}}, "400 °C": {"log10_of_the_rate_per_s": {"ωB97M-V": 1.6, "PBE0-D3(BJ)": 1.7, "r²SCAN-D4": 1.4, "ωB97M(2)": 1.5, "CCSD(T)": 1.6}, "spread_across_methods_in_powers_of_ten": 0.2, "in_ωB97M-V": {"set_by": "the products' parting", "ΔH_kJ_per_mol": 79, "log10_of_the_prefactor_of_exp(−ΔH/RT)_per_s": 7.8}}}, "species": [{"species": "Y(OMe)3", "name": "trimethoxoyttrium", "formula": "C3H9O3Y", "spin": "singlet", "starts_relaxed": {"by the learned potential": 32, "by DFT, until clearly higher": 1}, "in_PBE0-D3(BJ)": {"bonds_to_the_centre": [{"ligand": "OMe", "count": 3, "distances_Å": {"Y–O": 2.024}, "bond_order": 0.88, "relaxed_force_constant_N_per_m": 293, "ligand's_intrinsic_charge_e": -0.48}], "angles_degrees": {"O–Y–O": [120]}, "centre's_charge_e": {"intrinsic": 1.44, "Bader": 2.24}, "dipole_moment_D": 0.01, "highest_filled_level_eV": -7.12, "orbital_gap_eV": 5.73, "zero_point_energy_kJ_per_mol": 321.5, "entropy_at_298_K_J_per_mol_K": 473, "strongest_harmonic_infrared_bands_[cm⁻¹,km/mol]": [[201, 104], [471, 345], [1194, 1306], [2980, 461], [3036, 342]], "atoms_Å": "Y 0.000 0.000 0.000; C -3.337 -0.596 0.352; O -1.983 -0.347 0.210; H -3.644 -1.484 -0.215; H -3.938 0.248 -0.010; H -3.607 -0.762 1.402; C 1.661 -1.205 -2.722; O 0.982 -0.712 -1.621; H 1.700 -0.466 -3.532; H 1.179 -2.106 -3.123; H 2.697 -1.468 -2.471; C 1.662 1.790 2.378; O 0.993 1.060 1.410; H 0.967 2.230 3.105; H 2.240 2.611 1.935; H 2.367 1.161 2.936"}}, {"species": "NH3", "name": "ammonia", "formula": "H3N", "smiles": "N", "spin": "singlet"}, {"species": "Y(NH2)(OMe)2", "name": "amidodimethoxoyttrium", "formula": "C2H8NO2Y", "spin": "singlet", "starts_relaxed": {"by the learned potential": 32, "by DFT, until clearly higher": 1}, "in_PBE0-D3(BJ)": {"bonds_to_the_centre": [{"ligand": "NH2", "count": 1, "distances_Å": {"Y–N": 2.154}, "bond_order": 0.94, "relaxed_force_constant_N_per_m": 227, "ligand's_intrinsic_charge_e": -0.47}, {"ligand": "OMe", "count": 2, "distances_Å": {"Y–O": 2.024}, "bond_order": 0.89, "relaxed_force_constant_N_per_m": 291, "ligand's_intrinsic_charge_e": -0.47}], "angles_degrees": {"N–Y–O": [117], "O–Y–O": [126]}, "centre's_charge_e": {"intrinsic": 1.42, "Bader": 2.21}, "dipole_moment_D": 0.33, "highest_filled_level_eV": -6.51, "orbital_gap_eV": 5.2, "zero_point_energy_kJ_per_mol": 277.8, "entropy_at_298_K_J_per_mol_K": 438, "strongest_harmonic_infrared_bands_[cm⁻¹,km/mol]": [[488, 201], [1192, 686], [1219, 206], [2981, 302], [3038, 224]], "atoms_Å": "Y 0.000 0.000 0.000; N 1.159 -0.615 -1.708; H 1.011 -0.343 -2.672; H 1.959 -1.236 -1.715; C -2.634 2.109 -0.467; O -1.553 1.255 -0.337; H -3.296 2.062 0.408; H -3.236 1.861 -1.350; H -2.308 3.151 -0.576; C 0.872 -1.163 3.080; O 0.560 -0.728 1.803; H 1.957 -1.200 3.235; H 0.481 -2.172 3.265; H 0.450 -0.502 3.848"}}, {"species": "MeOH", "name": "methanol", "formula": "CH4O", "smiles": "CO", "spin": "singlet"}], "run_times": ["search over shapes, conformers and spins, with the learned potential OrbMol-v2, 4 runs (4 to 16 atoms): 11 to 78 s each on 4 vCPUs (AMD EPYC).", "PBE0-D3(BJ) relaxations and vibrations, in the DFT code, 2 runs (14 to 16 atoms): 116 to 180 s each on 8 vCPUs (AMD EPYC).", "single points in four functionals, with PBE0's charges and bond orders, in the DFT code, 4 runs (14 to 20 atoms): 95 to 140 s each on 8 vCPUs (AMD EPYC).", "PBE0-D3(BJ) relaxations and vibrations, in the DFT code, 2 runs (4 to 6 atoms): 7 to 16 s each on 4 vCPUs (AMD EPYC).", "single points in four functionals, with PBE0's charges and bond orders, in the DFT code, 3 runs (4 to 6 atoms): 7 to 20 s each on 4 vCPUs (AMD EPYC).", "PBE0 single points without and with spin–orbit coupling, in the DFT code, 6 runs (4 to 16 atoms): 3 to 14 s each on 4 vCPUs (AMD EPYC).", "CCSD(T) in a triple-zeta basis, and MP2 in a quadruple-zeta one, in the DFT code, 3 runs (14 to 16 atoms): 92 to 297 s each on 16 vCPUs (AMD EPYC).", "CCSD(T) in a triple-zeta basis, and MP2 in a quadruple-zeta one, in the DFT code, 3 runs (4 to 6 atoms): 3 to 5 s each on 4 vCPUs (AMD EPYC).", "search for the saddle point, with the learned potential OrbMol-v2 (20 atoms): 555 s on 4 vCPUs (AMD EPYC).", "PBE0-D3(BJ) saddle search and vibrations, in the DFT code (20 atoms): 163 s on 8 vCPUs (AMD EPYC).", "ωB97M-V saddle search, relaxations and vibrations, in the DFT code (20 atoms): 344 s on 16 vCPUs (AMD EPYC).", "PBE0 single points without and with spin–orbit coupling, in the DFT code (20 atoms): 15 s on 8 vCPUs (AMD EPYC).", "CCSD(T) in a triple-zeta basis, and MP2 in a quadruple-zeta one, in the DFT code (20 atoms): 265 s on 32 vCPUs (AMD EPYC)."]}